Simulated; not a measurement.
{"formula": "ScNi4Cu8", "space_group": "I4/mmm", "property": "optical response and colour of a metal", "method": {"name": "r²SCAN", "program": "dft", "known_error": "In our tests on 21 metals, its reflectance near 633 nm missed the measured one by 4 percentage points in the median, but by 19 to 28 in copper, TiN and AuAl₂, and in an earlier test by 38 in VN."}, "notes": ["The spectrum is that of independent particles, without local fields or spin–orbit coupling. The free electrons' damping isn't calculated, but taken as 0.1 eV. The transitions between bands are smeared by 0.1 eV, and their lifetimes, which would smooth peaks and dips, are left out.", "A reflectance is a flat surface's at normal incidence, and the colour is that of its mirror reflection in daylight. They and ε are means over polarisations. The film is free-standing and has that mean ε, and the sunlight is AM1.5G. The sphere is far smaller than the wavelength, and a value for a range is a mean over photon energy.", "r²SCAN puts the filled d bands of Cu too high, so any transitions from them begin too low, in a true metal by some tenths of an eV.", "The lowest plasmon is taken as the first energy at which ε₁ rises through zero with an ε₂ under 2, or under 5 if that zero is sharp."], "values": {"unscreened_plasma_energy_of_free_electrons_eV": 4.03, "polarisation_of_plasmon_and_onset": "none, as they are those of the mean ε", "lowest_plasmon_eV": null, "interband_onset_eV": null, "reflectance_percent": {"450 nm": 59, "550 nm": 61, "633 nm": 60, "650 nm": 60}, "permittivity_at_633_nm": {"ε1": -5.3, "ε2": 21}, "interband_ε2": {"0.5 eV": 121, "0.75 eV": 56, "1 eV": 32, "1.25 eV": 29, "1.5 eV": 23, "2 eV": 21, "3 eV": 12, "5 eV": 6.0}, "plasmonic_quality_−ε1/ε2_at_633_nm": 0.25, "colour_CIELAB": {"L*": 82, "a*": -2, "b*": 1, "C*": 2}, "sunlight_absorbed_by_an_opaque_piece_percent": 34, "daylight_through_a_10_nm_film_percent": 21, "width_of_hyperbolic_range_eV": 0.0, "absorption_of_a_small_sphere_in_water_um2_per_um3": {"400 to 700 nm": 16, "700 to 1350 nm": 4.9}, "mean_interband_ε2_from_800_to_2500_nm": 45}, "structure": {"cell": {"a": 8.166, "c": 4.72}, "sites": [["Sc", "2a", 0, 0, 0], ["Ni", "8f", 0.25, 0.25, 0.25], ["Cu", "8i", 0.3493, 0, 0], ["Cu", "8j", 0.2821, 0.5, 0]], "relaxed_in": "r²SCAN", "starting_structure": "a calculated one from the Alexandria database"}, "ground_state": {"method": "r²SCAN", "program": "dft", "energy_above_hull_meV_per_atom": 68, "magnetic_order": "none"}, "notes_on_the_results": {"notes": ["The mean ε₁ first rises through zero at 9.03 eV, but with an ε₂ of 2.1 that is too damped to count as a plasmon. With such a loss a zero counts only if its width is under a fifth of its energy, and this one's width is 7.60 eV. The mean ε has no plasmon up to 24 eV.", "The mean ε₂ of the transitions between bands is already over 1 at 0.3 eV, the lowest energy that is looked at, so no onset is given.", "At 633 nm, depending on the polarisation, it reflects 61% across c and 58% along c, a contrast of 2 points by the unrounded values.", "The absorption of a small sphere of it in water has no strong, clear peak between 0.5 and 5 eV, but rises to 83 μm² per μm³ by 5 eV. The sphere's plasmon needs ε₁ near −3.5 and a small ε₂."]}, "run_times": {"this_property": ["r²SCAN single point with independent-particle optics (13 atoms, 384 k-points, 96-point k-mesh for the optics, 196 bands, k·p interpolation between the k-points): 2.6 min on 4 vCPUs (Intel Xeon)."]}}